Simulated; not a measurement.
{"series": "Responses to fields and strains: ZrO2 with 2 La on cation sites and 1 anion vacancy, in a cell of 32 formula units, as a (111) film", "what_changes": "the strain", "about": "These values are gathered from the members' own records, and the series may have further members that aren't given here. A pair of members is compared in the methods that have both. The methods disagree on it if two put it in opposite orders, each by more than any stated margin, and it's otherwise too close to tell if one is within that margin. Signs are counted likewise. A percentage is null where the mean size is within the margin. Agreement between methods doesn't show that they're right.", "quantities": [{"quantity": "the polar phase's static permittivity normal to the film", "methods_and_checks": ["DFT, for one domain at 0 K, from structures that the learned potential PET-MAD proposed. Each functional has its own relaxations. Against measurements, the static permittivity of stress-free cells in r²SCAN+rVV10 had errors of −31 to +145% (8 values) in HfO2 and its alloys and −11 to +27% (6 values) in ZrO2 and its alloys."], "members": [{"member": "-3%", "r²SCAN+rVV10": 30.7, "r²SCAN": 34.1}, {"member": "-2%", "r²SCAN+rVV10": 28.5, "r²SCAN": 28.7, "PBEsol": 29.8, "LDA": 29.4}, {"member": "-1%", "r²SCAN+rVV10": 26.5, "r²SCAN": 27.8, "PBEsol": 27.8, "LDA": 25.9}, {"member": "0%", "r²SCAN+rVV10": 26.5, "r²SCAN": 27.4, "PBEsol": 27.8, "LDA": 26.1}, {"member": "1%", "r²SCAN+rVV10": 27.3, "r²SCAN": 28.2, "PBEsol": 28.7, "LDA": 27.2}, {"member": "2%", "r²SCAN+rVV10": 29.6, "r²SCAN": 31.0, "PBEsol": 31.3, "LDA": 29.1}, {"member": "3%", "note": "No value in r²SCAN+rVV10. It distorted past our own limits for counting it as that phase, or changed its variant."}], "agreement": {"margin": 0.3, "all methods": {"on_each_member's_sign": {"agree": 6, "disagree": 0}, "on_each_pair's_order": {"agree": 13, "disagree": 0, "too_close_to_tell": 2}}, "r²SCAN against r²SCAN+rVV10": {"on_each_member's_sign": {"agree": 6, "disagree": 0}, "on_each_pair's_order": {"agree": 14, "disagree": 0, "too_close_to_tell": 1}, "mean_difference": 1.35, "mean_absolute_difference_as_percent_of_the_mean_size": 4.8, "mean_absolute_difference_in_changes_between_members_as_percent_of_their_mean_size": 56.8}, "PBEsol against r²SCAN+rVV10": {"on_each_member's_sign": {"agree": 5, "disagree": 0}, "on_each_pair's_order": {"agree": 9, "disagree": 0, "too_close_to_tell": 1}, "mean_difference": 1.4, "mean_absolute_difference_as_percent_of_the_mean_size": 5.1, "mean_absolute_difference_in_changes_between_members_as_percent_of_their_mean_size": 11.0}, "LDA against r²SCAN+rVV10": {"on_each_member's_sign": {"agree": 5, "disagree": 0}, "on_each_pair's_order": {"agree": 8, "disagree": 0, "too_close_to_tell": 2}, "mean_difference": -0.14, "mean_absolute_difference_as_percent_of_the_mean_size": 1.8, "mean_absolute_difference_in_changes_between_members_as_percent_of_their_mean_size": 41.5}}}, {"quantity": "the polar phase's e33, in C/m²", "methods_and_checks": ["DFT, for one domain at 0 K, from structures that the learned potential PET-MAD proposed. Each functional has its own relaxations. Signs are for an axis along the polarisation, as counted from the fluorite structure. This quantity wasn't checked against measurements in HfO2 or ZrO2."], "members": [{"member": "-3%", "r²SCAN+rVV10": -2.8, "r²SCAN": -2.3}, {"member": "-2%", "r²SCAN+rVV10": -2.04, "r²SCAN": -1.55, "PBEsol": -1.73, "LDA": -2.29}, {"member": "-1%", "r²SCAN+rVV10": -1.84, "r²SCAN": -1.61, "PBEsol": -1.72, "LDA": -2.05}, {"member": "0%", "r²SCAN+rVV10": -1.62, "r²SCAN": -1.43, "PBEsol": -1.52, "LDA": -1.77}, {"member": "1%", "r²SCAN+rVV10": -1.55, "r²SCAN": -1.44, "PBEsol": -1.46, "LDA": -1.64}, {"member": "2%", "r²SCAN+rVV10": -1.74, "r²SCAN": -1.83, "PBEsol": -1.69, "LDA": -1.7}, {"member": "3%", "note": "No value in r²SCAN+rVV10. It distorted past our own limits for counting it as that phase, or changed its variant."}], "agreement": {"margin": 0.015, "all methods": {"on_each_member's_sign": {"agree": 6, "disagree": 0}, "on_each_pair's_order": {"agree": 10, "disagree": 4, "too_close_to_tell": 1}}, "r²SCAN against r²SCAN+rVV10": {"on_each_member's_sign": {"agree": 6, "disagree": 0}, "on_each_pair's_order": {"agree": 11, "disagree": 3, "too_close_to_tell": 1}, "mean_difference": 0.238, "mean_absolute_difference_as_percent_of_the_mean_size": 13.9, "mean_absolute_difference_in_changes_between_members_as_percent_of_their_mean_size": 54.3}, "PBEsol against r²SCAN+rVV10": {"on_each_member's_sign": {"agree": 5, "disagree": 0}, "on_each_pair's_order": {"agree": 9, "disagree": 0, "too_close_to_tell": 1}, "mean_difference": 0.134, "mean_absolute_difference_as_percent_of_the_mean_size": 7.6, "mean_absolute_difference_in_changes_between_members_as_percent_of_their_mean_size": 45.8}, "LDA against r²SCAN+rVV10": {"on_each_member's_sign": {"agree": 5, "disagree": 0}, "on_each_pair's_order": {"agree": 9, "disagree": 1}, "mean_difference": -0.132, "mean_absolute_difference_as_percent_of_the_mean_size": 8.4, "mean_absolute_difference_in_changes_between_members_as_percent_of_their_mean_size": 58.3}}}, {"quantity": "the polar phase's d33 with its plane clamped, in pm/V", "methods_and_checks": ["DFT, for one domain at 0 K, from structures that the learned potential PET-MAD proposed. Each functional has its own relaxations. Signs are for an axis along the polarisation, as counted from the fluorite structure. This quantity wasn't checked against measurements in HfO2 or ZrO2."], "members": [{"member": "-3%", "r²SCAN+rVV10": -12.3, "r²SCAN": -18.75}, {"member": "-2%", "r²SCAN+rVV10": -8.2, "r²SCAN": -6.74, "PBEsol": -6.22, "LDA": -6.96}, {"member": "-1%", "r²SCAN+rVV10": -4.96, "r²SCAN": -5.97, "PBEsol": -4.56, "LDA": -3.77}, {"member": "0%", "r²SCAN+rVV10": -3.62, "r²SCAN": -3.88, "PBEsol": -3.18, "LDA": -2.59}, {"member": "1%", "r²SCAN+rVV10": -2.6, "r²SCAN": -2.64, "PBEsol": -1.95, "LDA": -1.33}, {"member": "2%", "r²SCAN+rVV10": -1.47, "r²SCAN": -1.03, "PBEsol": -0.4, "LDA": -0.08}, {"member": "3%", "note": "No value in r²SCAN+rVV10. It distorted past our own limits for counting it as that phase, or changed its variant."}], "agreement": {"margin": 0.05, "all methods": {"on_each_member's_sign": {"agree": 6, "disagree": 0}, "on_each_pair's_order": {"agree": 15, "disagree": 0}}, "r²SCAN against r²SCAN+rVV10": {"on_each_member's_sign": {"agree": 6, "disagree": 0}, "on_each_pair's_order": {"agree": 15, "disagree": 0}, "mean_difference": -0.977, "mean_absolute_difference_as_percent_of_the_mean_size": 29.1, "mean_absolute_difference_in_changes_between_members_as_percent_of_their_mean_size": 61.0}, "PBEsol against r²SCAN+rVV10": {"on_each_member's_sign": {"agree": 5, "disagree": 0}, "on_each_pair's_order": {"agree": 10, "disagree": 0}, "mean_difference": 0.908, "mean_absolute_difference_as_percent_of_the_mean_size": 21.8, "mean_absolute_difference_in_changes_between_members_as_percent_of_their_mean_size": 24.0}, "LDA against r²SCAN+rVV10": {"on_each_member's_sign": {"agree": 5, "disagree": 0}, "on_each_pair's_order": {"agree": 10, "disagree": 0}, "mean_difference": 1.22, "mean_absolute_difference_as_percent_of_the_mean_size": 29.4, "mean_absolute_difference_in_changes_between_members_as_percent_of_their_mean_size": 5.1}}}, {"quantity": "the tetragonal phase's static permittivity normal to the film, with its fourfold axis at about 55° to the film's normal", "methods_and_checks": ["DFT, for one domain at 0 K, from structures that the learned potential PET-MAD proposed. Each functional has its own relaxations. Against measurements, the static permittivity of stress-free cells in r²SCAN+rVV10 had errors of −31 to +145% (8 values) in HfO2 and its alloys and −11 to +27% (6 values) in ZrO2 and its alloys."], "members": [{"member": "-3%", "note": "In r²SCAN+rVV10, r²SCAN and PBEsol the tetragonal cell has distorted with the cell's own period, and only 19 to 23% of the Hf and Zr that could have eight bonds keep them. That can halve its permittivity. The other methods are in a less distorted form.", "r²SCAN+rVV10": 48.3, "r²SCAN": 38.8, "PBEsol": 166.1, "LDA": 50.8}, {"member": "-2%", "note": "In r²SCAN the tetragonal cell has distorted with the cell's own period, and only 76% of the Hf and Zr that could have eight bonds keep them. That can halve its permittivity. The other methods are in a less distorted form.", "r²SCAN+rVV10": 158.3, "r²SCAN": 63.5, "PBEsol": 209.6, "LDA": 102.0}, {"member": "-1%", "note": "In r²SCAN the tetragonal cell has distorted with the cell's own period, and only 72% of the Hf and Zr that could have eight bonds keep them. That can halve its permittivity. The other methods are in a less distorted form.", "r²SCAN+rVV10": 135.8, "r²SCAN": 65.4, "PBEsol": 136.2, "LDA": 49.3}, {"member": "0%", "r²SCAN+rVV10": 49.0, "r²SCAN": 48.7, "PBEsol": 47.2, "LDA": 49.3}, {"member": "1%", "note": "In r²SCAN and PBEsol the tetragonal cell has distorted with the cell's own period, and only 46 to 76% of the Hf and Zr that could have eight bonds keep them. That can halve its permittivity.", "r²SCAN+rVV10": 37.3, "r²SCAN": 32.3, "PBEsol": 41.7, "LDA": 34.1}, {"member": "2%", "note": "In every method the tetragonal cell has distorted with the cell's own period, and only 30 to 42% of the Hf and Zr that could have eight bonds keep them. That can halve its permittivity.", "r²SCAN+rVV10": 29.0, "r²SCAN": 29.4, "PBEsol": 29.9, "LDA": 27.9}, {"member": "3%", "note": "In every method the tetragonal cell has distorted with the cell's own period, and only 11 to 30% of the Hf and Zr that could have eight bonds keep them. That can halve its permittivity. The tetragonal phase's ions don't respond linearly to fields of ±1 MV/cm in r²SCAN+rVV10, so its linear values may hold only for much smaller ones.", "r²SCAN+rVV10": 24.8, "r²SCAN": 25.6, "PBEsol": 25.7, "LDA": 24.0}], "agreement": {"margin": 0.6, "all methods": {"on_each_member's_sign": {"agree": 7, "disagree": 0}, "on_each_pair's_order": {"agree": 17, "disagree": 3, "too_close_to_tell": 1}}, "r²SCAN against r²SCAN+rVV10": {"on_each_member's_sign": {"agree": 7, "disagree": 0}, "on_each_pair's_order": {"agree": 20, "disagree": 1}, "mean_difference": -25.5, "mean_absolute_difference_as_percent_of_the_mean_size": 37.6, "mean_absolute_difference_in_changes_between_members_as_percent_of_their_mean_size": 69.9}, "PBEsol against r²SCAN+rVV10": {"on_each_member's_sign": {"agree": 7, "disagree": 0}, "on_each_pair's_order": {"agree": 19, "disagree": 2}, "mean_difference": 24.8, "mean_absolute_difference_as_percent_of_the_mean_size": 36.8, "mean_absolute_difference_in_changes_between_members_as_percent_of_their_mean_size": 74.2}, "LDA against r²SCAN+rVV10": {"on_each_member's_sign": {"agree": 7, "disagree": 0}, "on_each_pair's_order": {"agree": 18, "disagree": 2, "too_close_to_tell": 1}, "mean_difference": -20.7, "mean_absolute_difference_as_percent_of_the_mean_size": 31.2, "mean_absolute_difference_in_changes_between_members_as_percent_of_their_mean_size": 61.1}}}, {"quantity": "the monoclinic phase's static permittivity normal to the film, with its long axis (when stress-free) at about 55° to the film's normal, its twofold axis at about 55° to the film's normal and the normal within its obtuse angle", "methods_and_checks": ["DFT, for one domain at 0 K, from structures that the learned potential PET-MAD proposed. Each functional has its own relaxations. Against measurements, the static permittivity of stress-free cells in r²SCAN+rVV10 had errors of −31 to +145% (8 values) in HfO2 and its alloys and −11 to +27% (6 values) in ZrO2 and its alloys."], "members": [{"member": "0%", "note": "In r²SCAN+rVV10 the monoclinic cell lies 25% of the way from the pure phase to the polar phase, so its permittivity can be far from an undistorted one's.", "r²SCAN+rVV10": 24.5, "r²SCAN": 24.8, "PBEsol": 24.8, "LDA": 23.2}, {"member": "1%", "r²SCAN+rVV10": 23.3, "r²SCAN": 23.6, "PBEsol": 23.8, "LDA": 22.3}, {"member": "2%", "r²SCAN+rVV10": 22.6, "r²SCAN": 23.0, "PBEsol": 23.3, "LDA": 21.8}, {"member": "3%", "r²SCAN+rVV10": 22.2, "r²SCAN": 22.6, "PBEsol": 22.9, "LDA": 21.5}], "agreement": {"margin": 0.2, "all methods": {"on_each_member's_sign": {"agree": 4, "disagree": 0}, "on_each_pair's_order": {"agree": 6, "disagree": 0}}, "r²SCAN against r²SCAN+rVV10": {"on_each_member's_sign": {"agree": 4, "disagree": 0}, "on_each_pair's_order": {"agree": 6, "disagree": 0}, "mean_difference": 0.35, "mean_absolute_difference_as_percent_of_the_mean_size": 1.5, "mean_absolute_difference_in_changes_between_members_as_percent_of_their_mean_size": 5.3}, "PBEsol against r²SCAN+rVV10": {"on_each_member's_sign": {"agree": 4, "disagree": 0}, "on_each_pair's_order": {"agree": 6, "disagree": 0}, "mean_difference": 0.55, "mean_absolute_difference_as_percent_of_the_mean_size": 2.4, "mean_absolute_difference_in_changes_between_members_as_percent_of_their_mean_size": 18.4}, "LDA against r²SCAN+rVV10": {"on_each_member's_sign": {"agree": 4, "disagree": 0}, "on_each_pair's_order": {"agree": 6, "disagree": 0}, "mean_difference": -0.95, "mean_absolute_difference_as_percent_of_the_mean_size": 4.1, "mean_absolute_difference_in_changes_between_members_as_percent_of_their_mean_size": 26.3}}}]}